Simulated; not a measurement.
{"formula": "Nb5B6", "space_group": "Cmmm", "property": "shifts of the vibrations at Γ with pressure", "method": {"name": "harmonic modes at Γ, from force constants by perturbation theory in r²SCAN, in cells with 2% less and more volume, with the shape and atoms relaxed", "program": "The DFT code, with our own scripts for the modes and their slopes", "known_error": "In our only test on a metal, Sb, the slope was nearly twice the measured one, while in 14 insulators without moments, half of 62 measured slopes, all under 10 cm⁻¹ per GPa, were met within 0.4."}, "notes": ["A Grüneisen parameter is −d ln ν/d ln V, and a slope is that times the frequency over the bulk modulus, both at zero pressure and 0 K.", "In our tests, two codes' Grüneisen parameters differed by up to 0.15 for lines above 170 cm⁻¹, and mostly by up to 0.4 for those from 90 to 150, and none under 90 was compared. For a line near 90 cm⁻¹ that pressure softens fast, they were −5.9 and −4.4.", "The k-points can move a metal's low modes far: in our tests a denser mesh raised one by half in one metal, and made a large imaginary one real in another."], "caution": "Some of these results are doubtful; see the notes after them.", "structure": {"cell": {"a": 3.154, "b": 22.802, "c": 3.305}, "sites": [["Nb", "2a", 0, 0, 0], ["Nb", "4i", 0, 0.3858, 0], ["Nb", "4j", 0, 0.1943, 0.5], ["B", "4i", 0, 0.2726, 0], ["B", "4j", 0, 0.0817, 0.5], ["B", "4j", 0, 0.4604, 0.5]], "relaxed_in": "r²SCAN", "starting_structure": "a calculated one from the Materials Project"}, "values": {"highest_mode_slope_cm-1_per_GPa": 4.3, "highest_mode_gruneisen_parameter": 1.6, "least_gruneisen_parameter_of_modes_from_50_cm-1": 1.24, "modes": [{"frequency_cm-1": 139, "symmetry": "B1u", "allowed_in": "infrared", "gruneisen_parameter": 1.5, "slope_cm-1_per_GPa": 0.7, "kinetic_energy_and_motion": "Nb 90%"}, {"frequency_cm-1": 142, "symmetry": "B3u", "allowed_in": "infrared", "gruneisen_parameter": 1.3, "slope_cm-1_per_GPa": 0.7, "kinetic_energy_and_motion": "Nb 89%"}, {"frequency_cm-1": 147, "symmetry": "B1g", "allowed_in": "Raman", "gruneisen_parameter": 1.3, "slope_cm-1_per_GPa": 0.7, "kinetic_energy_and_motion": "Nb 94%"}, {"frequency_cm-1": 157, "symmetry": "B3g", "allowed_in": "Raman", "gruneisen_parameter": 1.4, "slope_cm-1_per_GPa": 0.8, "kinetic_energy_and_motion": "Nb 94%"}, {"frequency_cm-1": 211, "symmetry": "Ag", "allowed_in": "Raman", "gruneisen_parameter": 1.56, "slope_cm-1_per_GPa": 1.2, "kinetic_energy_and_motion": "Nb 98%"}, {"frequency_cm-1": 213, "symmetry": "B3u", "allowed_in": "infrared", "gruneisen_parameter": 1.6, "slope_cm-1_per_GPa": 1.2, "kinetic_energy_and_motion": "Nb 98%"}, {"frequency_cm-1": 216, "symmetry": "B1g", "allowed_in": "Raman", "gruneisen_parameter": 1.68, "slope_cm-1_per_GPa": 1.3, "kinetic_energy_and_motion": "Nb 97%"}, {"frequency_cm-1": 217, "symmetry": "B2u", "allowed_in": "infrared", "gruneisen_parameter": 1.79, "slope_cm-1_per_GPa": 1.4, "kinetic_energy_and_motion": "Nb 95%"}, {"frequency_cm-1": 221, "symmetry": "B1u", "allowed_in": "infrared", "gruneisen_parameter": 1.84, "slope_cm-1_per_GPa": 1.5, "kinetic_energy_and_motion": "Nb 98%"}, {"frequency_cm-1": 225, "symmetry": "B3g", "allowed_in": "Raman", "gruneisen_parameter": 1.64, "slope_cm-1_per_GPa": 1.3, "kinetic_energy_and_motion": "Nb 98%"}, {"frequency_cm-1": 278, "symmetry": "Ag", "allowed_in": "Raman", "gruneisen_parameter": 1.72, "slope_cm-1_per_GPa": 1.7, "kinetic_energy_and_motion": "Nb 99%"}, {"frequency_cm-1": 281, "symmetry": "B2u", "allowed_in": "infrared", "gruneisen_parameter": 1.65, "slope_cm-1_per_GPa": 1.7, "kinetic_energy_and_motion": "Nb 100%"}, {"frequency_cm-1": 447, "symmetry": "B3u", "allowed_in": "infrared", "gruneisen_parameter": 1.61, "slope_cm-1_per_GPa": 2.6, "kinetic_energy_and_motion": "B 86%"}, {"frequency_cm-1": 476, "symmetry": "B3u", "allowed_in": "infrared", "gruneisen_parameter": 1.52, "slope_cm-1_per_GPa": 2.6, "kinetic_energy_and_motion": "B 90%"}, {"frequency_cm-1": 476, "symmetry": "B2u", "allowed_in": "infrared", "gruneisen_parameter": 1.6, "slope_cm-1_per_GPa": 2.7, "kinetic_energy_and_motion": "B 89%"}, {"frequency_cm-1": 495, "symmetry": "B1g", "allowed_in": "Raman", "gruneisen_parameter": 1.26, "slope_cm-1_per_GPa": 2.2, "kinetic_energy_and_motion": "B 95%"}, {"frequency_cm-1": 500, "symmetry": "B2u", "allowed_in": "infrared", "gruneisen_parameter": 1.6, "slope_cm-1_per_GPa": 2.9, "kinetic_energy_and_motion": "B 94%"}, {"frequency_cm-1": 526, "symmetry": "B1u", "allowed_in": "infrared", "gruneisen_parameter": 1.68, "slope_cm-1_per_GPa": 3.2, "kinetic_energy_and_motion": "B 90%"}, {"frequency_cm-1": 539, "symmetry": "B1u", "allowed_in": "infrared", "gruneisen_parameter": 1.46, "slope_cm-1_per_GPa": 2.8, "kinetic_energy_and_motion": "B 96%"}, {"frequency_cm-1": 543, "symmetry": "B3g", "allowed_in": "Raman", "gruneisen_parameter": 1.53, "slope_cm-1_per_GPa": 3.0, "kinetic_energy_and_motion": "B 94%"}, {"frequency_cm-1": 545, "symmetry": "Ag", "allowed_in": "Raman", "gruneisen_parameter": 1.57, "slope_cm-1_per_GPa": 3.1, "kinetic_energy_and_motion": "B 99%"}, {"frequency_cm-1": 561, "symmetry": "B3g", "allowed_in": "Raman", "gruneisen_parameter": 1.34, "slope_cm-1_per_GPa": 2.7, "kinetic_energy_and_motion": "B 99%"}, {"frequency_cm-1": 564, "symmetry": "B1u", "allowed_in": "infrared", "gruneisen_parameter": 1.55, "slope_cm-1_per_GPa": 3.1, "kinetic_energy_and_motion": "B 91%"}, {"frequency_cm-1": 568, "symmetry": "B3g", "allowed_in": "Raman", "gruneisen_parameter": 1.39, "slope_cm-1_per_GPa": 2.8, "kinetic_energy_and_motion": "B 99%"}, {"frequency_cm-1": 580, "symmetry": "Ag", "allowed_in": "Raman", "gruneisen_parameter": 1.66, "slope_cm-1_per_GPa": 3.5, "kinetic_energy_and_motion": "B 99%; stretches B–B"}, {"frequency_cm-1": 603, "symmetry": "B1g", "allowed_in": "Raman", "gruneisen_parameter": 1.89, "slope_cm-1_per_GPa": 4.1, "kinetic_energy_and_motion": "B 97%; stretches B–B"}, {"frequency_cm-1": 652, "symmetry": "B2u", "allowed_in": "infrared", "gruneisen_parameter": 1.24, "slope_cm-1_per_GPa": 2.9, "kinetic_energy_and_motion": "B 99%; stretches B–B"}, {"frequency_cm-1": 670, "symmetry": "B3u", "allowed_in": "infrared", "gruneisen_parameter": 1.78, "slope_cm-1_per_GPa": 4.3, "kinetic_energy_and_motion": "B 98%; stretches B–B"}, {"frequency_cm-1": 689, "symmetry": "B1g", "allowed_in": "Raman", "gruneisen_parameter": 1.67, "slope_cm-1_per_GPa": 4.1, "kinetic_energy_and_motion": "B 99%; stretches B–B"}, {"frequency_cm-1": 750, "symmetry": "Ag", "allowed_in": "Raman", "gruneisen_parameter": 1.6, "slope_cm-1_per_GPa": 4.3, "kinetic_energy_and_motion": "B 100%; stretches B–B"}], "bulk_modulus_GPa": 279, "percent_change_of_axes_for_1_percent_of_volume": {"a": 0.32, "b": 0.33, "c": 0.36}}, "ground_state": {"method": "r²SCAN", "program": "dft", "energy_above_hull_meV_per_atom": 0, "magnetic_order": "none"}, "notes_on_the_results": {"notes": ["If it's really a metal, free electrons largely hide the infrared lines.", "A separate calculation of its harmonic spectrum, by frozen waves, found no imaginary mode at its own wavevectors."]}, "run_times": {"this_property": ["r²SCAN relaxation in a fixed cell, 6 runs (11 atoms, 880 k-points): from 13 s to 19 s (both of those: 3 steps) on 16 vCPUs (AMD EPYC), summing to 96 s.", "r²SCAN DFPT Γ-point phonons with their ground state, 3 runs (11 atoms, 880 k-points): 14 to 16 min each on 16 vCPUs (AMD EPYC), summing to 45 min.", "Together these used 12 vCPU-hours."]}}